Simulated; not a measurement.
{"formula": "ScSe2", "space_group": "P-1", "property": "Bader charges", "method": {"name": "r²SCAN+rVV10, with Bader's analysis of the density", "program": "our DFT code", "known_error": "In our tests on over 100 crystals, our DFT code's and VASP's mean charges of an element differed by 0.01 e in the median, and by about 0.3 e at most, in perchlorates, where our DFT code's match a calculation with all the electrons."}, "notes": ["Sites are numbered by element in the order of the structure's list, and are given only where an element's atoms differ by 0.05 e or more.", "A Bader charge is not an oxidation state: in a salt it's usually smaller, and in an alloy it also counts how the atoms share the space.", "Our own script averages the atoms' charges, and gives any maximum of the density on a bond between two like atoms of a non-metal or metalloid to those atoms.", "The remaining notes are on the crystal's structure and ground state.", "The gap in r²SCAN+rVV10 is typically 20 to 30% too narrow, by our tests."], "structure": {"cell": {"a": 3.852, "b": 5.966, "c": 7.122, "alpha": 69.81, "beta": 82.59, "gamma": 81.03}, "sites": [["Sc", "2i", 0.1973, 0.4657, 0.2272], ["Se", "2i", 0.2119, 0.7845, 0.8686], ["Se", "2i", 0.4061, 0.3044, 0.614]], "relaxed_in": "r²SCAN+rVV10", "starting_structure": "a calculated one from the Alexandria database"}, "values": {"mean_charges_e": {"Sc": 1.79, "Se": -0.89}, "charges_of_unlike_sites_e": {"Se1": -1.1, "Se2": -0.68}, "mean_basin_volumes_Å3": {"Sc": 11.1, "Se": 32.3}}, "ground_state": {"method": "r²SCAN+rVV10", "program": "our DFT code", "energy_above_hull_meV_per_atom": 107, "magnetic_order": "none"}, "notes_on_the_results": {"notes": ["The remaining notes are on the crystal's structure and ground state.", "Another structure of this formula, one from Alexandria in space group C2/m, lies 53 meV per atom below the crystal."]}, "run_times": {"this_property": ["Our DFT code, r²SCAN+rVV10 single point with Bader charges (6 atoms, 300 k-points): 9 s on 16 vCPUs (AMD EPYC)."]}}